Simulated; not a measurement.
{"formula": "K2Na2ThO4", "space_group": "C2/m", "property": "Bader charges", "method": {"name": "r²SCAN, with Bader's analysis of the density", "program": "our DFT code", "known_error": "In our tests on over 100 crystals, our DFT code's and VASP's mean charges of an element differed by 0.01 e in the median, and by about 0.3 e at most, in perchlorates, where our DFT code's match a calculation with all the electrons."}, "notes": ["A Bader charge is not an oxidation state: in a salt it's usually smaller, and in an alloy it also counts how the atoms share the space.", "Our own script averages the atoms' charges, and gives any maximum of the density on a bond between two like atoms of a non-metal or metalloid to those atoms.", "The values leave out spin–orbit coupling.", "The remaining notes are on the crystal's structure and ground state.", "The gap in r²SCAN is typically 20 to 30% too narrow, by our tests.", "With spin–orbit coupling a gap in r²SCAN is usually too narrow, so it needn't be nearer the real one than the gap without."], "values": {"mean_charges_e": {"K": 0.81, "Na": 0.84, "Th": 2.61, "O": -1.47}, "mean_basin_volumes_Å3": {"K": 21.0, "Na": 9.5, "Th": 19.0, "O": 19.7}}, "structure": {"cell": {"a": 12.641, "b": 3.724, "c": 8.879, "beta": 126.84}, "sites": [["K", "4i", 0.1811, 0, 0.7892], ["Na", "4i", 0.3509, 0, 0.6128], ["Th", "2a", 0, 0, 0], ["O", "4i", 0.2016, 0, 0.2881], ["O", "4i", 0.4376, 0, 0.1013]], "relaxed_in": "r²SCAN", "starting_structure": "a calculated one from the Alexandria database"}, "ground_state": {"method": "r²SCAN", "program": "our DFT code", "energy_above_hull_meV_per_atom": 11, "magnetic_order": "none"}, "notes_on_the_results": {"notes": ["The basins leave out 5% of the cell, where the density is under 0.001 electrons per bohr³."]}, "run_times": {"this_property": ["Our DFT code, r²SCAN single point with Bader charges (9 atoms, 240 k-points): 20 s on 4 vCPUs (Intel Xeon)."]}}